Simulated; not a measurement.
{"material": "amorphous TiO₂", "defect": "Ag in place of Ti", "method": "These results are calculated by density functional theory, in the hybrid HSE06 unless a key names another functional. The film is modelled by 6 periodic cells, with no surface, which were chosen from 8 for a low energy and a wide gap. First the learned potential PET-MAD-S 1.6 quenched them from the melt at about 50 K/ps, with springs to keep hot anions from pairing. r²SCAN then aged each by keeping whichever of over 100 local disturbances lowered it, and r²SCAN+rVV10 relaxed it to zero stress. Plain r²SCAN then relaxed its atoms once more. Each site is a random Ti atom of a cell. The film only relaxes about the defect, and isn't melted or annealed with it, so an impurity that was there during growth may be bonded otherwise. Our plane-wave PAW DFT code relaxed each charge at fixed volume and spin, first in r²SCAN (500 eV) from distorted starts and from the neighbouring charges' structures, and then in HSE06 (450 eV) from the best of those, at Γ. Spin–orbit coupling and zero-point motion are left out. Charged cells have Kumagai and Oba's correction, and vertical levels that of Gake et al., both in our own code, with the film's dielectric constants from perturbation theory in r²SCAN, at Γ in one to three of its cells.", "known_error": "In our tests, mostly on vacancies, H and main-group guests in oxides and nitrides, a site's thermodynamic level in HSE06 moved by 0.05 eV in VASP at the same structures (root mean square), by 0.2 in a cell four times as large, and by 0.2 with 60% more starts, which moved a mean of six sites by 0.1. Most hardly moved, and a few by 1 eV or more. Those starts moved HSE06's vertical levels by 0.4 eV, and formation energies in both HSE06 and r²SCAN by 0.2, apart from two sites in Si₃N₄. Where we compared them, HSE06's gaps of such cells lay from about 1.5 eV under measured ones (SiO₂ and AlN) to about 1 over (Nb₂O₅), so whether a level near an edge is in a real film's gap isn't settled.", "check_against_measurements": "In HSE06, eleven vertical levels in amorphous oxides were 0.9 eV from measured absorption, photoemission and detrapping energies (root mean square), which misses our bar of 0.6, though an absorption also has the attraction that these leave out. The error in a change was 1.2 eV, against 2.1 for predicting none. HSE06's thermodynamic levels in two silicate glasses failed against redox potentials in melts: under 80% of pairs were in order, and changes were worse than predicting none. A melt compensates each charge and these cells don't, and the errors follow the defect's charge, by about 1 eV for each unit.", "definitions": "A level is the Fermi level at which two relaxed charges are equal in energy, whatever barrier lies between them. A vertical level keeps the atoms of its first charge, and has no attraction between electron and hole. Each method's edges are its own highest filled and lowest empty levels of the same cell with nothing added. They can be tail states, and they and the film's own traps can lie on the miscoordinated atoms that a fast quench leaves. U is the level at which a charge gains an electron less that at which it loses one. It is given only at sites where every carrier is on or beside the defect, and the spin on the Ag changes in both steps with no bond between anions made or broken, so its mean needn't be the difference of the mean levels. A carrier counts as spread if under about half of it lies in a sphere of 15 atoms' volume. So small a cell can't hold a shallow, hydrogen-like state. A state with no unpaired electron is spin-restricted. Each method has its own state of each charge, which is the lowest that it found, except that one with a spread carrier has to be 0.7 eV lower to count, and one with a carrier trapped elsewhere 0.5 eV. Charges that weren't tried can be lower, as the film itself can trap further carriers. A bond is any contact within 0.45 Å of the covalent radii's sum that no third atom bridges at over 80°. Formation energies have the Fermi level at the method's own valence edge, and exchange atoms with fcc Ag and ω-Ti. They leave out what the glass itself gained, where undoing the defect shows a gain. If the Ag held all the change, its formal valence would be the charge plus 4. An atom's spin or share is that in its Voronoi cell.", "charges_tried": ["0", "−1", "−2", "−3"], "site": "2 of 6", "place_angstrom": [1.5, 6.31, 1.97], "bonds_of_the_Ti_that_was_there_in_r2scan": "O at 1.84, O at 1.84, O at 1.94, O at 2.01, O at 2.03, O at 2.11 Å", "the_host_cells_atoms_by_number_of_bonds_in_r2scan": {"O": {"2": 16, "3": 46, "4": 10}, "Ti": {"5": 8, "6": 26, "7": 2}}, "structure_before_relaxing_made_from_the_r2scan_host": {"lattice_angstrom": [[10.793, -0.065, -0.27], [-0.067, 10.968, -0.284], [-0.276, -0.288, 10.715]], "positions_angstrom": {"O1": [7.68, 6.9, 1.8], "O2": [7.91, 8.21, 5.47], "O3": [10.62, 1.47, -0.19], "O4": [2.48, 8.18, 9.56], "O5": [7.06, 0.1, 5.81], "O6": [9.34, 9.24, 10.44], "O7": [0.48, 2.34, 2.52], "O8": [8.64, 2.74, 4.87], "O9": [9.69, 10.28, 5.7], "O10": [10.11, 0.92, 4.14], "O11": [2.57, 9.88, 7.36], "O12": [8.84, 8.46, 7.78], "O13": [8.07, 4.98, 10.7], "O14": [4.33, 8.24, 6.93], "O15": [4.32, 9.82, 9.29], "O16": [4.97, 2.05, 4.67], "O17": [9.86, 8.01, 3.84], "O18": [8.25, 10.81, 8.24], "O19": [2.88, 0.3, 4.16], "O20": [3.62, 3.24, 7.32], "O21": [2.43, 6.11, 8.13], "O22": [8.29, 9.58, 2.93], "O23": [10.29, 6.23, 5.7], "O24": [3.7, 8.66, 4.06], "O25": [3.19, 6.56, 1.28], "O26": [7.42, 1.4, 3.32], "O27": [0.3, 3.58, 5.52], "O28": [8.16, 3.48, 1.76], "O29": [2.38, 2.29, 10.95], "O30": [8.43, 4.74, 6.47], "O31": [6.6, 2.62, 6.76], "O32": [1.12, 6.57, 0.01], "O33": [5.7, 4.17, 8.3], "O34": [7.05, 7.51, 9.61], "O35": [1.03, 5.68, 3.93], "O36": [1.36, 1.11, 6.26], "O37": [6.39, 9.19, 7.71], "O38": [5.96, 7.65, 3.84], "O39": [5.81, 10.2, 2.46], "O40": [5.01, 2.38, 9.98], "O41": [9.69, 2.17, 7.36], "O42": [9.18, 0.67, 1.75], "O43": [7.97, 2.4, 9.58], "O44": [7.0, 10.34, -0.1], "O45": [4.77, 6.48, 9.31], "O46": [5.75, 0.61, 8.55], "O47": [2.72, 3.16, 4.46], "O48": [0.59, 8.34, 7.14], "O49": [8.39, 5.83, 3.86], "O50": [1.73, 4.38, 1.92], "O51": [5.93, 4.85, 0.42], "O52": [4.22, 0.58, 0.74], "O53": [0.42, 10.17, 2.49], "O54": [2.4, 7.18, 5.72], "O55": [1.58, -0.3, 0.36], "O56": [0.13, 0.1, 8.54], "O57": [4.55, 3.57, 2.22], "O58": [5.46, 7.79, 1.02], "O59": [10.3, 5.99, 1.4], "O60": [1.02, 9.45, 4.84], "O61": [9.71, 6.04, 8.53], "O62": [3.93, 5.65, 4.1], "O63": [3.25, 9.34, 1.69], "O64": [4.84, 5.87, 6.65], "O65": [3.21, 4.57, 9.9], "O66": [4.19, 0.79, 6.79], "O67": [9.92, 4.03, 3.16], "O68": [1.45, 7.81, 3.03], "O69": [10.62, 3.69, 10.07], "O70": [6.11, 4.32, 4.86], "O71": [7.11, 6.44, 7.26], "O72": [6.73, 1.64, 0.95], "Ti73": [6.8, 1.71, 5.08], "Ti74": [9.37, 1.26, 8.88], "Ti75": [3.12, 1.49, 5.43], "Ti76": [2.88, 6.72, -0.52], "Ti77": [1.0, 2.9, 0.78], "Ti78": [0.69, 7.38, 4.84], "Ti79": [9.46, 4.66, 4.98], "Ti80": [4.55, 10.14, 7.52], "Ti81": [5.34, 11.38, 10.14], "Ti82": [0.75, 10.3, 6.89], "Ti83": [3.88, 4.9, 8.06], "Ti84": [4.17, 7.09, 5.09], "Ti85": [10.0, 9.93, 3.7], "Ti86": [7.85, 7.73, 3.62], "Ti87": [5.73, 7.37, 8.01], "Ti88": [4.15, 3.65, 0.41], "Ti89": [9.19, 2.19, 3.0], "Ti90": [4.51, 3.84, 3.96], "Ti91": [8.02, 9.75, 6.44], "Ti92": [6.54, 4.63, 6.6], "Ti93": [3.15, 10.07, -0.01], "Ti94": [9.02, 6.75, 7.08], "Ti95": [10.62, 10.78, 0.53], "Ti96": [1.13, 3.84, 3.64], "Ti97": [7.22, 3.37, 0.14], "Ti98": [9.9, 5.3, 10.18], "Ti99": [4.94, 8.68, 2.54], "Ti100": [7.38, 0.04, 2.01], "Ti101": [5.18, 2.3, 7.91], "Ti102": [2.29, 7.95, 7.55], "Ti103": [6.54, 6.63, 0.21], "Ti104": [10.45, 1.89, 5.76], "Ti105": [2.18, 9.62, 3.31], "Ti106": [7.88, 9.18, 9.34], "Ti107": [8.73, 5.3, 2.02], "Ag108": [1.5, 6.31, 1.97]}}, "gap_in_hse06_ev": 4.27, "gap_in_r2scan_ev": 3.01, "levels": [{"charges": "0/−1", "above_valence_edge_in_hse06_ev": 1.89, "below_conduction_edge_in_hse06_ev": 2.38, "above_valence_edge_in_r2scan_ev": 0.77}, {"charges": "−1/−2", "above_valence_edge_in_hse06_ev": 1.67, "below_conduction_edge_in_hse06_ev": 2.6, "above_valence_edge_in_r2scan_ev": 1.15}, {"charges": "−2/−3", "above_valence_edge_in_hse06_ev": 2.12, "below_conduction_edge_in_hse06_ev": 2.15, "above_valence_edge_in_r2scan_ev": 1.52}, {"charges": "0/−2", "above_valence_edge_in_hse06_ev": 1.78, "below_conduction_edge_in_hse06_ev": 2.49, "above_valence_edge_in_r2scan_ev": 0.96}], "vertical_levels": [{"from_charge": "0", "to_charge": "−1", "above_valence_edge_in_hse06_ev": 3.25, "below_conduction_edge_in_hse06_ev": 1.02}, {"from_charge": "−1", "to_charge": "0", "above_valence_edge_in_hse06_ev": 0.05, "below_conduction_edge_in_hse06_ev": 4.22}, {"from_charge": "−1", "to_charge": "−2", "above_valence_edge_in_hse06_ev": 3.44, "below_conduction_edge_in_hse06_ev": 0.83}, {"from_charge": "−2", "to_charge": "−1", "above_valence_edge_in_hse06_ev": 0.54, "below_conduction_edge_in_hse06_ev": 3.73}, {"from_charge": "−2", "to_charge": "−3", "above_valence_edge_in_hse06_ev": 2.93, "below_conduction_edge_in_hse06_ev": 1.34}, {"from_charge": "−3", "to_charge": "−2", "above_valence_edge_in_hse06_ev": 1.37, "below_conduction_edge_in_hse06_ev": 2.9}], "u_by_charge_in_hse06_ev": {"−2": 0.45}, "states_in_hse06": [{"charge": "0", "unpaired_electrons": 1, "carriers": "on or beside the defect", "lowest_of_the_charges_tried_at_fermi_levels": "below 1.78 eV", "formation_energy_in_r2scan_ev": 11.36, "bonds_of_the_added_Ag": "O at 1.97, O at 2.06, O at 2.22, O at 2.36, O at 2.49 Å", "new_bonds_between_anions": ["O25–O58 at 1.40 Å"], "atoms_with_most_spin": [{"atom": "Ag108", "spin": 0.5}, {"atom": "O35", "spin": 0.2, "from_the_added_atom_angstrom": 2.2, "bonds": "Ti at 1.85, Ti at 2.05, Ag at 2.22, Ti at 2.56 Å"}, {"atom": "O68", "spin": 0.14, "from_the_added_atom_angstrom": 2.0, "bonds": "Ti at 1.84, Ti at 1.93, Ag at 1.97 Å"}], "other_minima": [{"uncorrected_energy_over_this_in_hse06_ev": 0.82, "unpaired_electrons": 1}, {"uncorrected_energy_over_this_in_hse06_ev": 0.98, "unpaired_electrons": 1}], "unpaired_electrons_tried_in_either_method": [1, 3], "starts": {"HSE06": 5, "r²SCAN": 19}, "largest_force_ev_per_angstrom": 0.042, "relaxed_positions_of_atoms_that_moved_over_0.15_angstrom": {"O1": [7.49, 6.9, 1.76], "O2": [7.74, 8.36, 5.41], "O17": [9.83, 8.09, 4.0], "O23": [10.23, 6.28, 5.83], "O25": [3.79, 6.73, 0.98], "O32": [1.28, 6.46, -0.06], "O35": [0.91, 5.66, 4.22], "O39": [5.9, 10.0, 2.34], "O50": [1.8, 4.26, 2.0], "O58": [5.06, 7.3, 1.17], "O60": [0.98, 9.6, 4.88], "O61": [9.66, 6.01, 8.67], "O68": [1.44, 7.92, 3.32], "O69": [10.58, 3.68, 10.22], "Ti76": [2.89, 6.7, -0.73], "Ti78": [0.66, 7.52, 5.04], "Ti94": [8.98, 6.66, 7.21], "Ti98": [10.07, 5.36, 10.31], "Ti103": [6.66, 6.42, 0.15], "Ag108": [1.91, 6.28, 2.34]}}, {"charge": "−1", "unpaired_electrons": 0, "carriers": "on or beside the defect", "formation_energy_in_r2scan_ev": 12.13, "correction_included_in_hse06_ev": -0.02, "bonds_of_the_added_Ag": "O at 1.94, O at 1.95, O at 1.96, O at 2.02, O at 2.47 Å", "other_minima": [{"uncorrected_energy_over_this_in_hse06_ev": 0.45, "unpaired_electrons": 2}], "unpaired_electrons_tried_in_either_method": [0, 2], "starts": {"HSE06": 3, "r²SCAN": 21}, "largest_force_ev_per_angstrom": 0.011, "relaxed_positions_of_atoms_that_moved_over_0.15_angstrom": {"O23": [10.2, 6.35, 5.88], "O25": [3.21, 6.88, 1.15], "O32": [1.16, 6.36, -0.29], "O35": [0.69, 5.62, 4.32], "O59": [10.19, 6.13, 1.3], "O61": [9.57, 5.94, 8.58], "O68": [1.53, 7.73, 3.31], "O69": [10.53, 3.59, 10.16], "Ti78": [0.67, 7.4, 4.99], "Ti79": [9.65, 4.77, 4.96], "Ag108": [1.33, 6.8, 1.61]}}, {"charge": "−2", "unpaired_electrons": 1, "carriers": "on or beside the defect", "lowest_of_the_charges_tried_at_fermi_levels": "above 1.78 eV and below 2.12 eV", "formation_energy_in_r2scan_ev": 13.28, "correction_included_in_hse06_ev": 0.05, "bonds_of_the_added_Ag": "O at 1.98, O at 2.00, O at 2.26, O at 2.51 Å", "atoms_with_most_spin": [{"atom": "Ag108", "spin": 0.52}, {"atom": "O25", "spin": 0.13, "from_the_added_atom_angstrom": 2.0, "bonds": "Ti at 1.90, Ti at 1.91, Ag at 2.00 Å"}, {"atom": "O68", "spin": 0.13, "from_the_added_atom_angstrom": 2.0, "bonds": "Ti at 1.91, Ti at 1.92, Ag at 1.98 Å"}], "other_minima": [{"uncorrected_energy_over_this_in_hse06_ev": 0.12, "unpaired_electrons": 1}], "unpaired_electrons_tried_in_either_method": [1], "starts": {"HSE06": 2, "r²SCAN": 17}, "largest_force_ev_per_angstrom": 0.042, "relaxed_positions_of_atoms_that_moved_over_0.15_angstrom": {"O2": [7.72, 8.35, 5.43], "O4": [2.58, 8.09, 9.47], "O17": [9.82, 8.1, 4.02], "O20": [3.66, 3.19, 6.99], "O21": [2.41, 6.11, 7.93], "O23": [10.18, 6.4, 5.97], "O25": [3.59, 5.74, 0.74], "O27": [0.23, 3.5, 5.66], "O29": [2.43, 2.49, 11.15], "O32": [1.23, 6.54, -0.18], "O33": [5.62, 4.17, 8.13], "O35": [0.69, 5.63, 4.45], "O45": [4.71, 6.45, 9.15], "O48": [0.7, 8.39, 7.04], "O50": [1.61, 4.46, 2.11], "O55": [1.57, -0.5, 0.33], "O61": [9.56, 6.0, 8.75], "O63": [3.21, 9.11, 1.67], "O64": [4.86, 5.92, 6.46], "O65": [3.14, 4.34, 9.39], "O68": [1.41, 7.78, 3.32], "O69": [10.62, 3.68, 10.23], "Ti76": [2.87, 6.51, -0.86], "Ti77": [1.04, 2.97, 0.95], "Ti78": [0.67, 7.44, 5.06], "Ti79": [9.67, 4.84, 5.03], "Ti81": [5.21, 11.5, 10.16], "Ti83": [3.85, 4.82, 7.77], "Ti88": [4.14, 3.96, 0.35], "Ti94": [8.92, 6.67, 7.3], "Ti98": [10.07, 5.35, 10.38], "Ag108": [2.42, 6.57, 2.13]}}, {"charge": "−3", "unpaired_electrons": 0, "carriers": "on or beside the defect", "lowest_of_the_charges_tried_at_fermi_levels": "above 2.12 eV", "formation_energy_in_r2scan_ev": 14.8, "correction_included_in_hse06_ev": 0.2, "bonds_of_the_added_Ag": "O at 2.05, O at 2.08, O at 2.32 Å", "unpaired_electrons_tried_in_either_method": [0, 2], "starts": {"HSE06": 1, "r²SCAN": 13}, "largest_force_ev_per_angstrom": 0.025, "relaxed_positions_of_atoms_that_moved_over_0.15_angstrom": {"O2": [7.7, 8.35, 5.42], "O4": [2.58, 8.08, 9.49], "O17": [9.81, 8.1, 4.03], "O20": [3.7, 3.2, 6.94], "O21": [2.46, 6.13, 7.92], "O23": [10.2, 6.4, 5.95], "O25": [3.62, 5.7, 0.69], "O29": [2.42, 2.48, 11.11], "O32": [1.21, 6.44, -0.33], "O33": [5.64, 4.17, 8.13], "O35": [0.69, 5.64, 4.42], "O45": [4.74, 6.43, 9.16], "O50": [1.58, 4.4, 2.07], "O55": [1.56, -0.5, 0.32], "O60": [0.97, 9.63, 4.89], "O61": [9.5, 5.97, 8.74], "O64": [4.9, 5.95, 6.48], "O65": [3.15, 4.3, 9.35], "O68": [1.4, 7.85, 3.36], "O69": [10.59, 3.62, 10.21], "Ti76": [2.89, 6.49, -0.85], "Ti77": [1.03, 2.94, 0.93], "Ti78": [0.68, 7.47, 5.05], "Ti79": [9.68, 4.85, 5.0], "Ti81": [5.23, 11.5, 10.14], "Ti83": [3.87, 4.82, 7.76], "Ti88": [4.14, 3.98, 0.35], "Ti94": [8.93, 6.67, 7.29], "Ti98": [10.07, 5.3, 10.34], "Ag108": [2.44, 6.55, 2.17]}}]}